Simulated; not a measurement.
{"material": "amorphous SiO₂/largely crystalline HfO₂ with an oxide layer of 75% In and 25% Ta", "family": "dipole layers between amorphous silica and largely crystalline hafnia", "design": {"dopant": "Ta", "codopant": "In", "share": 75}, "added_cations_1e14_per_cm2": {"In": 5.44, "Ta": 1.81}, "method": "Learned potentials made this structure. NEP89 quenched the two films, and PET-MAD relaxed them, and then, with every mass set to 25 u, melted the middle of the stack at 5000 K, held it at 3200 K for 4.5 ps, cooled it to 1400 K in 9 ps and then to 100 K, and relaxed it. r²SCAN at 500 eV (PAW, Γ point, dipole correction) then relaxed it for up to 12 steps, towards 0.12 eV/Å. Atoms tagged 0 stayed where the potentials put them, and those tagged 2 moved as one body. The undoped stacks' and crystalline oxides' values were calculated beforehand in the DFT code, with the same PAW files. A threshold shift is the vacuum step of a blank, which is the same stack with a layer of HfO₂, less this stack's.", "check_against_measurements": "This method missed its check: for six elements, differences between mean shifts were 0.32 V off, where 0.25 was allowed and predicting no change gives 0.44. That supports a large change's direction, and not its size. The other quantities are unchecked. No measured shift was compared for In.", "limits": "There is no silicon channel, gate metal or fixed charge, and the layer was put at the interface by hand. The potentials have no explicit long-range electrostatics. PET-MAD's energies favour large dipoles more than r²SCAN's do, so it probably exaggerates differences between layers. The slab's free faces can set its gap. The melt's height is fixed by an assumed volume for each oxide, which the added thickness mostly repeats.", "note": "This is one small glass. Its step scatters from glass to glass by 0.6 to 1.2 V, depending on the layer, so only the mean of many is a prediction. A state's shares are as the DFT code divides it among the atoms, and another division would give other shares.", "zero_of_the_shifts": "The blank only adds HfO₂ to HfO₂, which should shift nothing, yet its vacuum step lies 0.26 ± 0.05 V from that of the stack with no layer, for an unknown cause. So the zero of these shifts is unsure by about that much, and those from the blank were mostly more negative than the measured ones. This layer's mean shift is negative from the blank and positive from the stack with no layer, so the calculation doesn't show which way it moves a threshold.", "threshold_shift_of_all_cells_V": {"mean": -0.159, "standard_error": 0.066, "cells": 127, "mean_from_the_stack_with_no_layer": 0.106}, "r2SCAN": {"vacuum_step_hafnia_less_silica_eV": -0.444, "slab_gap_eV": 3.089, "highest_filled_state_shares": {"Si": 0.0, "O": 0.95, "Hf": 0.05, "In": 0.0, "Ta": 0.0}, "lowest_empty_state_shares": {"Si": 0.01, "O": 0.49, "Hf": 0.09, "In": 0.34, "Ta": 0.07}, "threshold_shift_V": 0.047, "largest_force_left_eV_per_angstrom": 0.084, "dopants": {"In": {"effective_coordination_number": 4.75, "oxygen_bond_angstrom": 2.135, "share_of_its_oxygens_on_Si": 0.42, "share_of_its_oxygens_on_Hf": 0.5}, "Ta": {"effective_coordination_number": 4.49, "oxygen_bond_angstrom": 1.916, "share_of_its_oxygens_on_Si": 0.1, "share_of_its_oxygens_on_Hf": 0.6}}, "Si_O_Si_bridges": 41, "oxygens_on_one_Si": 14, "O_O_bonds": 0}, "structure_from_the_learned_potentials": {"cell_angstrom": [10.5, 10.5, 30.0], "elements": "Si O O Si Si Si Si O O Si Si O Si O O O O O O Si O O Si O O O O Si O Si O Si O O O O O O Si O O O Si O Si O Si Si O Si O Si Si O O Si O O O O O O O Si O Si O O O O O O O O O O Hf O O O O O O Hf Hf O Hf Hf Hf Hf O Hf O O Hf Hf Hf O O O O O O Hf Hf O O O O O O O Hf O O Hf O O O O O Hf O Hf O O O O O O O Hf O Hf O Hf Hf O O O Hf O Hf Hf In O O O O Ta O O In O In Ta In O O O O In In O O O", "tags": "1110011111001010100011011001101010001010101110000111001010011011011101011112112112111111121112112111212211211121221112212111221212211211211122111111111111111111111111", "positions_angstrom": [[7.02, 2.847, 16.221], [4.61, 5.168, 10.235], [2.856, 5.733, 12.14], [3.596, 3.694, 6.532], [5.059, 10.08, 8.351], [6.897, 5.776, 12.991], [4.232, 6.136, 11.467], [8.5, 0.186, 11.917], [7.241, 6.219, 14.501], [0.377, 8.786, 13.422], [6.963, 6.134, 8.119], [6.933, 4.547, 8.409], [9.603, 9.873, 11.027], [4.485, 0.013, 5.141], [4.072, 7.649, 10.925], [4.47, 0.942, 7.655], [0.375, 9.641, 12.031], [0.477, 1.61, 7.798], [4.698, 9.013, 7.204], [1.615, 8.083, 6.99], [5.377, 6.194, 12.625], [10.31, 5.898, 9.227], [4.222, 6.594, 6.484], [8.989, 3.809, 9.968], [7.85, 6.404, 11.834], [10.227, 4.294, 7.141], [6.672, 10.283, 8.518], [4.878, 9.003, 11.176], [2.018, 3.383, 12.926], [5.058, 1.201, 6.138], [8.087, 10.23, 14.637], [3.952, 9.093, 5.74], [10.059, 0.091, 9.658], [4.401, 7.62, 5.204], [2.312, 8.982, 5.781], [0.42, 6.954, 6.918], [0.458, 7.031, 15.92], [8.428, 6.353, 7.416], [4.562, 3.644, 9.654], [5.656, 6.439, 7.227], [9.511, 7.968, 13.532], [4.059, 3.789, 8.079], [3.218, 2.54, 12.166], [3.51, 2.785, 10.58], [7.53, 3.379, 9.331], [4.502, 2.638, 5.687], [7.608, 0.792, 7.619], [0.862, 3.185, 7.616], [8.03, 2.126, 8.49], [7.665, 7.592, 10.758], [9.111, 1.161, 17.261], [0.032, 4.445, 9.908], [9.959, 5.845, 7.657], [2.048, 3.235, 6.515], [9.007, 8.424, 10.555], [10.395, 0.1, 8.052], [6.956, 7.043, 9.432], [1.39, 3.783, 9.042], [3.802, 5.15, 5.883], [4.521, 9.868, 9.849], [4.55, 3.114, 12.917], [8.996, 0.065, 7.19], [5.887, 3.485, 15.187], [6.004, 3.083, 13.547], [0.916, 9.347, 7.791], [0.443, 3.804, 12.746], [6.065, 2.979, 10.012], [4.808, 9.749, 12.597], [6.688, 1.162, 6.303], [0.454, 4.707, 11.407], [2.917, 7.122, 7.399], [6.534, 8.669, 11.273], [4.097, 2.464, 20.597], [1.76, 3.209, 20.116], [1.164, 8.051, 20.582], [6.822, 0.201, 24.859], [5.345, 6.667, 20.31], [4.317, 0.171, 18.486], [8.752, 5.978, 23.219], [4.033, 2.614, 17.864], [4.84, 5.147, 17.296], [10.016, 3.937, 22.477], [3.757, 7.568, 21.294], [10.256, 0.424, 18.911], [1.966, 5.982, 13.827], [6.45, 1.326, 16.506], [1.138, 8.914, 16.66], [2.716, 8.555, 19.573], [0.182, 2.375, 21.391], [5.35, 5.778, 23.728], [9.078, 7.341, 20.99], [5.701, 2.27, 21.967], [4.632, 7.911, 18.812], [3.663, 9.369, 23.687], [5.814, 10.224, 19.988], [10.394, 5.861, 21.855], [7.689, 7.556, 22.512], [4.272, 4.967, 20.035], [3.527, 2.148, 15.458], [1.724, 7.893, 13.538], [6.734, 4.779, 24.702], [6.999, 4.158, 12.873], [0.454, 7.478, 22.983], [5.582, 9.82, 23.668], [8.402, 8.114, 19.12], [9.344, 9.678, 20.136], [7.496, 2.644, 22.769], [6.662, 8.406, 20.766], [6.277, 6.1, 21.992], [3.712, 10.274, 20.747], [2.074, 2.441, 22.603], [1.104, 1.842, 17.842], [2.826, 0.512, 22.431], [6.148, 7.848, 23.839], [10.112, 4.96, 20.05], [8.454, 4.828, 18.97], [6.962, 6.487, 18.907], [6.468, 0.233, 22.051], [4.708, 4.064, 22.705], [8.461, 2.826, 15.47], [3.596, 6.509, 24.23], [2.958, 4.018, 21.572], [9.755, 9.289, 17.49], [7.657, 10.019, 16.579], [8.631, 9.235, 23.13], [9.975, 0.769, 22.574], [9.755, 4.237, 17.382], [8.987, 2.365, 24.808], [7.153, 9.736, 18.567], [1.923, 5.604, 22.196], [4.543, 1.255, 23.255], [2.706, 1.513, 19.265], [9.546, 2.065, 19.812], [8.264, 0.893, 23.689], [1.674, 9.996, 18.458], [10.314, 9.185, 21.9], [8.389, 4.02, 23.904], [1.928, 4.278, 16.929], [1.27, 0.716, 20.579], [6.242, 1.678, 19.954], [2.546, 7.636, 22.986], [1.541, 9.568, 22.735], [4.459, 0.527, 16.574], [5.45, 3.541, 19.1], [8.976, 6.992, 15.231], [2.817, 1.036, 12.536], [2.039, 7.504, 17.903], [2.776, 10.06, 15.979], [9.391, 6.608, 18.272], [10.262, 2.554, 16.686], [7.063, 3.636, 17.639], [3.441, 5.305, 14.954], [2.065, 0.86, 14.393], [6.738, 1.665, 13.441], [6.767, 10.084, 12.995], [3.635, 3.982, 16.274], [8.906, 1.487, 13.746], [0.272, 4.905, 13.948], [6.987, 4.192, 20.197], [9.947, 2.607, 12.515], [0.432, 2.055, 15.027], [0.755, 5.825, 17.748], [5.717, 7.211, 17.106], [0.534, 9.812, 14.721], [7.675, 7.915, 16.668], [5.634, 9.407, 16.207]]}, "structure_after_r2SCAN": {"cell_angstrom": [10.5, 10.5, 30.0], "elements": "Si O O Si Si Si Si O O Si Si O Si O O O O O O Si O O Si O O O O Si O Si O Si O O O O O O Si O O O Si O Si O Si Si O Si O Si Si O O Si O O O O O O O Si O Si O O O O O O O O O O Hf O O O O O O Hf Hf O Hf Hf Hf Hf O Hf O O Hf Hf Hf O O O O O O Hf Hf O O O O O O O Hf O O Hf O O O O O Hf O Hf O O O O O O O Hf O Hf O Hf Hf O O O Hf O Hf Hf In O O O O Ta O O In O In Ta In O O O O In In O O O", "tags": "1110011111001010100011011001101010001010101110000111001010011011011101011112112112111111121112112111212211211121221112212111221212211211211122111111111111111111111111", "positions_angstrom": [[7.26, 2.551, 16.136], [4.734, 5.198, 10.19], [2.984, 5.624, 12.106], [3.596, 3.694, 6.532], [5.059, 10.08, 8.351], [7.001, 5.673, 12.932], [4.335, 6.116, 11.46], [8.675, 0.018, 11.936], [7.448, 6.064, 14.422], [0.637, 8.61, 13.346], [6.963, 6.134, 8.119], [6.933, 4.547, 8.409], [9.75, 9.738, 11.001], [4.485, 0.013, 5.141], [4.155, 7.638, 10.96], [4.47, 0.942, 7.655], [0.557, 9.458, 11.945], [0.477, 1.61, 7.798], [4.698, 9.013, 7.204], [1.615, 8.083, 6.99], [5.484, 6.151, 12.62], [10.313, 5.891, 9.228], [4.222, 6.594, 6.484], [8.994, 3.808, 9.973], [7.92, 6.335, 11.762], [10.227, 4.294, 7.141], [6.672, 10.283, 8.518], [4.947, 9.0, 11.191], [2.084, 3.409, 12.932], [5.058, 1.201, 6.138], [8.289, 10.038, 14.586], [3.952, 9.093, 5.74], [10.112, 0.054, 9.659], [4.401, 7.62, 5.204], [2.312, 8.982, 5.781], [0.42, 6.954, 6.918], [0.851, 6.716, 15.793], [8.428, 6.353, 7.416], [4.6, 3.67, 9.642], [5.656, 6.439, 7.227], [9.786, 7.771, 13.491], [4.059, 3.789, 8.079], [3.286, 2.545, 12.164], [3.54, 2.864, 10.592], [7.54, 3.379, 9.331], [4.502, 2.638, 5.687], [7.608, 0.792, 7.619], [0.862, 3.185, 7.616], [8.03, 2.126, 8.49], [7.721, 7.554, 10.726], [9.385, 0.847, 17.226], [0.04, 4.439, 9.909], [9.959, 5.845, 7.657], [2.048, 3.235, 6.515], [9.089, 8.335, 10.491], [10.395, 0.1, 8.052], [6.955, 7.063, 9.414], [1.39, 3.783, 9.042], [3.802, 5.15, 5.883], [4.56, 9.853, 9.862], [4.658, 2.986, 12.936], [8.996, 0.065, 7.19], [6.127, 3.259, 15.147], [6.153, 2.931, 13.48], [0.916, 9.347, 7.791], [0.48, 3.729, 12.72], [6.08, 2.962, 10.004], [4.905, 9.744, 12.62], [6.688, 1.162, 6.303], [0.478, 4.679, 11.411], [2.917, 7.122, 7.399], [6.614, 8.643, 11.283], [4.415, 1.955, 20.577], [2.074, 2.876, 20.076], [1.532, 7.623, 20.506], [7.174, -0.277, 24.803], [5.685, 6.199, 20.217], [4.594, -0.069, 18.459], [9.104, 5.499, 23.163], [4.418, 2.418, 17.817], [5.12, 5.112, 17.039], [10.368, 3.459, 22.422], [4.081, 7.016, 21.216], [10.615, 0.032, 18.812], [2.073, 5.778, 13.812], [6.734, 1.03, 16.44], [1.514, 8.611, 16.558], [3.073, 8.218, 19.534], [0.552, 1.882, 21.397], [5.702, 5.299, 23.673], [9.442, 6.925, 20.953], [6.026, 1.791, 21.969], [5.07, 7.703, 18.857], [4.014, 8.89, 23.631], [6.117, 9.72, 19.964], [10.738, 5.382, 21.795], [8.04, 7.077, 22.457], [4.677, 4.456, 19.973], [3.833, 1.856, 15.462], [1.984, 7.714, 13.458], [7.086, 4.3, 24.647], [7.066, 4.058, 12.774], [0.806, 7.0, 22.927], [5.934, 9.342, 23.613], [8.731, 7.758, 19.099], [9.777, 9.262, 20.063], [7.848, 2.166, 22.714], [7.046, 7.962, 20.714], [6.588, 5.66, 21.915], [4.178, 9.655, 20.815], [2.426, 1.962, 22.548], [1.383, 1.539, 17.74], [3.178, 0.034, 22.376], [6.5, 7.37, 23.783], [10.374, 4.57, 19.982], [8.777, 4.545, 18.843], [7.312, 6.152, 18.796], [6.819, -0.245, 21.996], [5.06, 3.586, 22.65], [8.709, 2.547, 15.413], [3.947, 6.03, 24.175], [3.327, 3.572, 21.526], [10.125, 9.01, 17.338], [8.04, 9.687, 16.533], [8.982, 8.756, 23.074], [10.326, 0.291, 22.518], [10.072, 3.956, 17.258], [9.339, 1.886, 24.752], [7.51, 9.378, 18.518], [2.275, 5.125, 22.141], [4.894, 0.776, 23.2], [2.984, 1.322, 19.113], [9.938, 1.605, 19.807], [8.616, 0.415, 23.634], [2.006, 9.648, 18.355], [10.664, 8.7, 21.855], [8.74, 3.542, 23.848], [2.334, 4.035, 17.038], [1.768, 0.33, 20.498], [6.613, 1.224, 19.969], [2.897, 7.158, 22.931], [1.893, 9.089, 22.679], [4.781, 0.224, 16.538], [5.912, 2.965, 19.141], [9.317, 6.607, 15.079], [2.847, 1.037, 12.451], [2.45, 7.213, 17.801], [3.122, 9.746, 15.877], [9.785, 6.326, 18.22], [10.502, 2.243, 16.61], [7.329, 3.319, 17.568], [3.541, 4.989, 14.852], [2.388, 0.644, 14.371], [6.93, 1.541, 13.349], [6.902, 9.968, 13.017], [3.985, 3.806, 16.24], [9.155, 1.256, 13.686], [0.258, 4.8, 13.948], [7.376, 3.863, 20.11], [10.047, 2.499, 12.447], [0.692, 1.842, 14.943], [1.122, 5.567, 17.671], [6.064, 7.017, 16.999], [0.827, 9.627, 14.647], [8.079, 7.617, 16.573], [5.961, 9.092, 16.18]]}, "run_times": ["melt and quench of 2 cells with the learned potential PET-MAD, 64 runs (166 atoms): 2,047 to 6,101 s each on 4 vCPUs (AMD EPYC, Intel Xeon).", "r²SCAN relaxation, 128 runs (166 atoms): 127 to 1,337 s each on 16 vCPUs (AMD EPYC, Intel Xeon).", "HSE06 single point, 4 runs (166 atoms): 655 to 1,292 s each on 16 vCPUs (AMD EPYC, Intel Xeon)."]}